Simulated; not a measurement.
{"formula": "La6N3S4Cl", "space_group": "Pnma", "property": "effective masses", "method": {"name": "r²SCAN without spin–orbit coupling or phonons, as the bare bands' conductivity masses, averaged over each edge's carriers at 300 K", "program": "The DFT code and BoltzTraP2 26.3.1", "known_error": "We have no test on bands as narrow as its holes', whose masses depend strongly on the functional, and whose real carriers often hop as small polarons, while in our tests the electrons' masses of 12 semiconductors were 8% off HSE06's."}, "notes": ["A carrier's mass is the harmonic mean over directions.", "The distance to the next band is the least at one k-point, among the states within 0.1 eV of the edge.", "Coordinates of k are in the reciprocal axes of the conventional cell.", "The remaining notes are on the crystal's structure and ground state.", "The gap in r²SCAN is typically 20 to 30% too narrow, by our tests."], "values": {"electron_mass_mₑ": 1.3, "electron_masses_by_direction_mₑ": {"along b": 0.94, "along a": 1.5, "along c": 1.7}, "electron_density_of_states_mass_mₑ": 1.2, "effective_density_of_conduction_states_at_300_K_per_cm3": 3.4e+19, "conduction_bottom_at": "Γ", "distance_to_the_next_conduction_band_eV": 0.0, "hole_mass_mₑ": 4.5, "hole_masses_by_direction_mₑ": {"along b": 2.0, "along c": 7.2, "along a": 21}, "hole_density_of_states_mass_mₑ": 5.6, "effective_density_of_valence_states_at_300_K_per_cm3": 3.3e+20, "valence_top_at": "near k = (0, 0.45, 0)", "distance_to_the_next_valence_band_eV": 0.0}, "structure": {"cell": {"a": 11.902, "b": 4.117, "c": 27.238}, "sites": [["La", "4c", 0.0533, 0.25, 0.1905], ["La", "4c", 0.057, 0.25, 0.9257], ["La", "4c", 0.0909, 0.25, 0.4595], ["La", "4c", 0.1173, 0.25, 0.7055], ["La", "4c", 0.2609, 0.25, 0.3299], ["La", "4c", 0.2671, 0.25, 0.0648], ["N", "4c", 0.3868, 0.25, 0.2608], ["N", "4c", 0.4032, 0.25, 0.0108], ["N", "4c", 0.4361, 0.25, 0.3746], ["S", "4c", 0.2857, 0.25, 0.8961], ["S", "4c", 0.3204, 0.25, 0.6391], ["S", "4c", 0.3531, 0.25, 0.5051], ["S", "4c", 0.4557, 0.25, 0.1359], ["Cl", "4c", 0.367, 0.25, 0.7663]], "relaxed_in": "r²SCAN", "starting_structure": "a calculated one from the Materials Project"}, "ground_state": {"method": "r²SCAN", "program": "dft", "energy_above_hull_meV_per_atom": 62, "magnetic_order": "none"}, "notes_on_the_results": {"notes": ["The remaining notes are on the crystal's structure and ground state.", "The crystal lies 62 meV per atom above another structure of this formula, one built by analogy with a form of La₆N₃S₄Br, in space group Pnma too but with its atoms arranged differently."]}, "run_times": {"this_property": ["r²SCAN single point with band energies, 7 runs (56 atoms, 10 k-points): from 12 s (bands at 1 k-point) to 8.5 min (bands at 320 k-points) on 16 vCPUs, summing to 22 min.", "BoltzTraP2, band interpolation and Boltzmann transport (56 atoms, 16 bands, 251 irreducible k-points): 4 s on 4 vCPUs (Intel Xeon).", "Together these used 5.9 vCPU-hours."]}}